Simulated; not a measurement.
{"formula": "BaZnF4", "space_group": "Cmc2_1", "property": "core-level binding energy in X-ray photoemission", "of": {"line": "Ba 3d5/2"}, "method": {"name": "HSE06 without the valence electrons' spin–orbit coupling, with a core electron taken out of one atom in a supercell of 72 atoms, and the valence electrons relaxed (ΔSCF)", "program": "dft", "known_error": "In our tests without moments, this calculation in HSE06 put 15 measured lines of elements past Ti too low by 0.4 to 2.8 eV, and in our runs it put the 3d lines of Ba and Cs about 5 eV below estimates that add r²SCAN's shift to the metal's measured line, so only differences between one element's crystals should be set against measurements."}, "notes": ["The hole leaves the supercell charged. The DFT code adds 0.85 eV for its periodic images, with the electrons' permittivity of 2.4 to 2.5 that it gives in r²SCAN.", "Counted from the valence band's top, an energy tells as much of that top as of the atom's charge, and a spectrum that is counted from the Fermi level would lie higher.", "The energies are the calculation's own, with no measured line to set their scale. In the supercell, the DFT code's search for a lower state of the electrons was off. Satellites, vibrations and surfaces are left out.", "The remaining notes are on the crystal's structure and ground state.", "The gap of a halide in r²SCAN is typically 25 to 35% too narrow, by our tests."], "values": {"binding_energy_from_the_valence_band_top_eV": 772.46, "counted_from": "the valence band's top"}, "structure": {"cell": {"a": 4.212, "b": 14.497, "c": 5.823}, "sites": [["Ba", "4a", 0, 0.1463, 0], ["Zn", "4a", 0, 0.4122, 0.0375], ["F", "4a", 0, 0.0777, 0.5483], ["F", "4a", 0, 0.3012, 0.2394], ["F", "4a", 0, 0.3312, 0.767], ["F", "4a", 0, 0.4718, 0.3615]], "relaxed_in": "r²SCAN", "starting_structure": "a measured one from the Crystallography Open Database"}, "ground_state": {"method": "r²SCAN", "program": "dft", "energy_above_hull_meV_per_atom": 2, "magnetic_order": "none"}, "notes_on_the_results": {"notes": ["The same calculation in plain r²SCAN gives 776.70 eV. Part of that difference is the core's own, and alike in all of the element's crystals."]}, "run_times": {"this_property": ["HSE06 single point (12 atoms, 24 k-points): 13 s on 16 vCPUs (AMD EPYC).", "r²SCAN DFPT permittivity and Born charges with their ground state (12 atoms, 48 k-points, further k-points of its own for the field's response): 11 s on 16 vCPUs (AMD EPYC).", "pydefect, image-charge correction: 2 s on 4 vCPUs (AMD EPYC).", "HSE06 ΔSCF core-level binding energy from a ground state and a spin-polarised core-hole run (72 atoms, 4 k-points): 17 min on 32 vCPUs (AMD EPYC).", "r²SCAN single point (12 atoms, 24 k-points): 7 s on 4 vCPUs (AMD EPYC).", "r²SCAN ΔSCF core-level binding energy from a ground state and a spin-polarised core-hole run (72 atoms, 4 k-points): 92 s on 16 vCPUs (AMD EPYC).", "Together these used 9.8 vCPU-hours."]}}